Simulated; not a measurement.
{"formula": "ScNbSi", "space_group": "I4/mmm", "property": "orbital make-up of the electronic states", "method": {"name": "r²SCAN, with Löwdin's projections of the states", "program": "our DFT code", "known_error": "In our tests on 61 crystals, our DFT code and VASP agreed within 0.05 eV on a centre and 1 point on a share nine times in ten, but another choice of orbitals often changes a share by 10 to 60% of itself, and typically moves a centre by 0.1 eV, or by 0.3 for an early metal's d and 0.7 for a metal's p."}, "notes": ["Our DFT code projects the states on free atoms' orbitals, made orthogonal by Löwdin's method, and our own script averages over energy, so counts and shares are approximate.", "A shell's centre is the mean energy of the middle 80% of its filled states, over all its element's atoms, and its marks are the means around their 10% and 90% points. Its count includes its share of the bonds, so a formally empty shell has one too.", "Energies are from the Fermi level, and states are counted down to −17 eV. A shell may have gaps between its marks, so its centre is a mean and needn't be a level. Weight in a distant band can pull a mark far out, and the centre too.", "Densities of states are of both spins, and are converged to about 5%, except beside narrow peaks and in dips. Those at the Fermi level are averaged over about 0.1 eV, so beside a steep edge they take in its tail.", "The rest of the states lies in shells that aren't named, such as most elements' outer s, or in no orbital, as between the atoms. Most metals' empty p shells aren't projected on, so their neighbours' counts and shares take in part of that weight.", "The d shell of Sc is wide enough to take in part of the neighbours' states, so its weight in the filled states and at the Fermi level can be too high."], "caution": "The crystal's structure or ground state is in some doubt; see the notes after the results.", "values": {"filled_shells": {"Sc 3d": {"electrons_per_atom": 1.8, "centre_eV": -1.58, "lower_mark_eV": -5.0, "upper_mark_eV": -0.2}, "Nb 4d": {"electrons_per_atom": 4.3, "centre_eV": -2.12, "lower_mark_eV": -4.9, "upper_mark_eV": -0.5}, "Si 3p": {"electrons_per_atom": 3.2, "centre_eV": -2.65, "lower_mark_eV": -4.3, "upper_mark_eV": -1.1}}, "states_at_the_fermi_level_per_eV_per_atom": 0.76, "mean_states_per_eV_per_atom_in_ranges_from_the_fermi_level": {"−1.5 to 0 eV": 0.71, "−0.3 to 0 eV": 0.84, "0 to 0.3 eV": 0.65, "0 to 1.5 eV": 0.52}, "shares_at_the_fermi_level_percent": {"Nb 4d": 39, "Sc 3d": 36, "Si 3p": 14, "the rest": 11}, "states_at_the_fermi_level_per_eV_per_atom_of_its_element": {"Sc 3d": 0.83, "Nb 4d": 0.9, "Si 3p": 0.32}}, "structure": {"cell": {"a": 3.866, "c": 14.826}, "sites": [["Sc", "4e", 0, 0, 0.1763], ["Nb", "4c", 0, 0.5, 0], ["Si", "4e", 0, 0, 0.368]], "relaxed_in": "r²SCAN", "starting_structure": "a calculated one from the Alexandria database"}, "ground_state": {"method": "r²SCAN", "program": "our DFT code", "energy_above_hull_meV_per_atom": 27, "magnetic_order": "antiferromagnetic"}, "notes_on_the_results": {"notes": ["Within 1.5 eV of the Fermi level the density of states, per eV and atom and averaged over about 0.1 eV, is highest (1.06) at −1.45 eV. It stays above half of that from −2.73 to −1.18 eV, which reaches beyond those 1.5 eV. Within 1.5 eV of the Fermi level it is lowest (0.31) at +0.95 eV.", "The remaining notes are on the crystal's structure and ground state.", "Another structure of this formula, one from Alexandria in space group P4/nmm, lies 27 meV per atom below the crystal.", "DFT often gives a metal weak moments that the real one lacks, so this one's may not be real."]}, "run_times": {"this_property": ["Our DFT code, r²SCAN single point with density of states (12 atoms, 243 k-points, 1,445-point k-mesh for the density of states, spin-polarised): 23 s on 16 vCPUs (Intel Xeon)."]}}